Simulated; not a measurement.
{"material": "amorphous SiO₂/largely crystalline HfO₂ with an oxide layer of 75% Lu and 25% Ti", "family": "dipole layers between amorphous silica and largely crystalline hafnia", "design": {"dopant": "Lu", "codopant": "Ti", "share": 25}, "added_cations_1e14_per_cm2": {"Lu": 5.44, "Ti": 1.81}, "method": "Learned potentials made this structure. NEP89 quenched the two films, and PET-MAD relaxed them, and then, with every mass set to 25 u, melted the middle of the stack at 5000 K, held it at 3200 K for 4.5 ps, cooled it to 1400 K in 9 ps and then to 100 K, and relaxed it. r²SCAN at 500 eV (PAW, Γ point, dipole correction) then relaxed it for up to 12 steps, towards 0.12 eV/Å. Atoms tagged 0 stayed where the potentials put them, and those tagged 2 moved as one body. The undoped stacks' and crystalline oxides' values were calculated beforehand in the DFT code, with the same PAW files. A threshold shift is the vacuum step of a blank, which is the same stack with a layer of HfO₂, less this stack's.", "check_against_measurements": "This method missed its check: for six elements, differences between mean shifts were 0.32 V off, where 0.25 was allowed and predicting no change gives 0.44. That supports a large change's direction, and not its size. The other quantities are unchecked. No measured shift was compared for Lu. Measured with Ti alone, in other stacks: about +0.25 V for 1 nm of its oxide (Maeng et al., Applied Physics Letters 96, 082905, 2010).", "limits": "There is no silicon channel, gate metal or fixed charge, and the layer was put at the interface by hand. The potentials have no explicit long-range electrostatics. PET-MAD's energies favour large dipoles more than r²SCAN's do, so it probably exaggerates differences between layers. The slab's free faces can set its gap. The melt's height is fixed by an assumed volume for each oxide, which the added thickness mostly repeats.", "note": "This is one small glass. Its step scatters from glass to glass by 0.6 to 1.2 V, depending on the layer, so only the mean of many is a prediction. A state's shares are as the DFT code divides it among the atoms, and another division would give other shares.", "zero_of_the_shifts": "The blank only adds HfO₂ to HfO₂, which should shift nothing, yet its vacuum step lies 0.26 ± 0.05 V from that of the stack with no layer, for an unknown cause. So the zero of these shifts is unsure by about that much, and those from the blank were mostly more negative than the measured ones. This layer's mean shift is negative from the blank and positive from the stack with no layer, so the calculation doesn't show which way it moves a threshold.", "threshold_shift_of_all_cells_V": {"mean": -0.221, "standard_error": 0.071, "cells": 128, "mean_from_the_stack_with_no_layer": 0.044}, "r2SCAN": {"vacuum_step_hafnia_less_silica_eV": -1.364, "slab_gap_eV": 3.443, "highest_filled_state_shares": {"O": 0.95, "Si": 0.0, "Hf": 0.04, "Lu": 0.0, "Ti": 0.0}, "lowest_empty_state_shares": {"O": 0.19, "Si": 0.0, "Hf": 0.04, "Lu": 0.0, "Ti": 0.76}, "threshold_shift_V": -0.185, "largest_force_left_eV_per_angstrom": 0.572, "dopants": {"Lu": {"effective_coordination_number": 5.12, "oxygen_bond_angstrom": 2.221, "share_of_its_oxygens_on_Si": 0.5, "share_of_its_oxygens_on_Hf": 0.45}, "Ti": {"effective_coordination_number": 5.09, "oxygen_bond_angstrom": 1.936, "share_of_its_oxygens_on_Si": 0.09, "share_of_its_oxygens_on_Hf": 0.73}}, "Si_O_Si_bridges": 42, "oxygens_on_one_Si": 12, "O_O_bonds": 0}, "structure_from_the_learned_potentials": {"cell_angstrom": [10.5, 10.5, 29.0], "elements": "O O Si O O O O O O O Si O O O Si Si O O Si Si O O Si Si O O Si O Si Si O Si Si Si Si Si O Si Si O Si O Si O O O O O Si O O O O O O Si O O O O O O O Si O O Si O O O O O Hf O O Hf O O O O O Hf Hf Hf O Hf O O O O Hf O O O Hf O O Hf Hf O O O O O O O Hf O O O Hf Hf Hf O O O O O O O O Hf O O O Hf Hf Hf O Hf O Hf O O Hf O O O O Hf Hf Hf O O Lu O Ti O O O O O O O O Lu Ti Lu Lu Lu O Lu O O O", "tags": "010111010010110100001001011111000111000000000101000011110111110111111000211212212211112222212211112211211212211121122121221121121222211211221221111111111111111111111", "positions_angstrom": [[8.918, 8.432, 8.421], [2.29, 3.097, 12.229], [9.775, 1.052, 7.188], [8.024, 10.203, 10.117], [0.368, 9.674, 9.947], [5.617, 0.411, 11.049], [4.837, 8.443, 8.019], [9.193, 6.43, 12.898], [6.283, 1.078, 8.635], [0.777, 1.049, 6.6], [4.39, 8.215, 13.854], [5.702, 6.305, 5.591], [1.324, 1.291, 13.931], [5.043, 6.671, 10.046], [7.134, 6.383, 6.463], [1.814, 1.566, 12.417], [3.78, 4.45, 5.336], [2.109, 9.531, 5.476], [1.842, 8.138, 6.317], [5.511, 2.351, 7.99], [5.238, 5.217, 16.454], [2.535, 3.349, 7.29], [4.111, 5.93, 5.987], [7.965, 3.811, 10.473], [6.579, 3.515, 7.767], [3.124, 0.606, 12.128], [0.671, 0.801, 9.848], [3.937, 5.012, 11.651], [9.48, 8.085, 12.794], [9.269, 9.171, 9.862], [4.159, 5.885, 7.611], [8.142, 3.76, 7.489], [2.794, 3.078, 8.859], [5.556, 1.895, 14.814], [2.422, 4.488, 11.423], [10.095, 5.078, 12.537], [8.94, 2.442, 6.888], [2.239, 0.499, 6.174], [9.228, 8.556, 6.831], [8.087, 7.658, 6.061], [5.133, 6.892, 8.454], [8.111, 5.044, 6.464], [3.501, 2.99, 6.025], [4.367, 2.756, 9.058], [4.866, 2.257, 6.515], [0.573, 1.277, 11.398], [2.849, 6.98, 5.668], [6.566, 4.614, 10.701], [3.508, 9.333, 8.349], [3.264, 0.193, 7.455], [6.653, 6.576, 8.006], [2.259, 8.384, 7.886], [9.19, 8.27, 11.209], [1.091, 5.368, 11.885], [5.779, 8.244, 14.732], [4.22, 10.15, 11.363], [0.204, 7.961, 6.374], [2.271, 4.257, 9.812], [7.583, 2.234, 10.63], [6.073, 6.302, 12.59], [4.516, 8.914, 12.374], [0.444, 8.364, 13.339], [8.663, 4.085, 9.0], [6.893, 0.845, 10.14], [3.547, 9.69, 9.935], [9.126, 4.195, 11.575], [5.417, 5.65, 11.286], [1.925, 1.701, 9.289], [10.353, 4.542, 14.033], [9.102, 10.183, 6.579], [2.8, 1.732, 5.243], [9.939, 0.973, 8.808], [10.324, 7.955, 23.33], [5.123, 10.355, 20.055], [1.598, 2.58, 19.78], [6.823, 2.708, 23.333], [3.174, 5.014, 18.094], [1.576, 4.001, 23.705], [3.323, 1.232, 21.943], [3.291, 9.145, 14.716], [10.322, 9.207, 21.747], [3.323, 2.706, 23.331], [5.129, 1.114, 18.307], [10.305, 8.868, 19.699], [10.293, 10.262, 18.295], [8.559, 6.436, 18.381], [8.574, 1.562, 23.757], [3.323, 6.483, 21.945], [6.824, 6.482, 21.945], [8.572, 9.251, 23.705], [8.574, 5.37, 22.232], [8.232, 5.921, 16.086], [10.324, 6.485, 21.941], [1.572, 1.56, 23.755], [1.586, 1.011, 18.432], [5.047, 2.525, 19.839], [1.609, 10.321, 20.098], [10.272, 3.652, 19.572], [3.324, 7.956, 23.332], [5.073, 1.56, 23.756], [1.606, 7.826, 19.837], [6.803, 7.577, 17.992], [10.323, 1.234, 21.944], [3.34, 7.505, 18.008], [8.517, 7.799, 19.896], [5.074, 6.81, 23.757], [5.067, 6.338, 18.295], [6.822, 9.206, 21.748], [10.322, 3.957, 21.75], [6.958, 5.079, 18.325], [6.801, 8.984, 19.603], [7.139, 4.148, 16.458], [6.825, 7.955, 23.332], [10.288, 7.521, 18.099], [10.263, 4.982, 17.995], [5.069, 4.001, 23.705], [8.57, 4.002, 23.707], [6.875, 10.411, 18.116], [6.824, 1.233, 21.945], [9.05, 3.449, 16.085], [8.576, 6.81, 23.757], [5.073, 0.12, 22.232], [8.551, 10.335, 20.049], [8.508, 2.466, 19.645], [3.323, 3.956, 21.747], [3.313, 3.692, 19.625], [6.822, 3.606, 19.682], [1.572, 0.121, 22.23], [3.407, 10.378, 18.159], [5.073, 5.371, 22.233], [5.072, 9.25, 23.705], [8.572, 0.121, 22.232], [6.823, 3.955, 21.749], [5.007, 5.1, 19.993], [3.376, 8.93, 19.607], [1.571, 9.251, 23.703], [10.304, 2.146, 18.025], [1.505, 5.107, 20.036], [3.323, 9.205, 21.748], [10.323, 2.706, 23.333], [1.544, 6.398, 18.357], [1.572, 5.371, 22.233], [1.572, 6.81, 23.757], [6.595, 2.63, 17.797], [7.267, 6.763, 14.209], [5.259, 0.864, 16.153], [10.444, 4.709, 15.92], [4.016, 2.468, 14.695], [3.541, 6.838, 13.876], [1.252, 3.485, 16.021], [6.458, 3.214, 14.881], [3.409, 2.434, 17.791], [8.681, 5.072, 20.08], [6.284, 0.775, 13.929], [1.281, 6.179, 16.18], [1.8, 7.591, 14.677], [8.775, 0.875, 18.33], [2.997, 0.619, 15.231], [3.396, 4.016, 16.186], [7.044, 9.997, 15.386], [8.321, 8.618, 13.846], [10.347, 1.731, 15.638], [1.406, 0.585, 16.467], [5.087, 7.821, 19.831], [8.651, 0.608, 16.376]]}, "structure_after_r2SCAN": {"cell_angstrom": [10.5, 10.5, 29.0], "elements": "O O Si O O O O O O O Si O O O Si Si O O Si Si O O Si Si O O Si O Si Si O Si Si Si Si Si O Si Si O Si O Si O O O O O Si O O O O O O Si O O O O O O O Si O O Si O O O O O Hf O O Hf O O O O O Hf Hf Hf O Hf O O O O Hf O O O Hf O O Hf Hf O O O O O O O Hf O O O Hf Hf Hf O O O O O O O O Hf O O O Hf Hf Hf O Hf O Hf O O Hf O O O O Hf Hf Hf O O Lu O Ti O O O O O O O O Lu Ti Lu Lu Lu O Lu O O O", "tags": "010111010010110100001001011111000111000000000101000011110111110111111000211212212211112222212211112211211212211121122121221121121222211211221221111111111111111111111", "positions_angstrom": [[8.918, 8.432, 8.421], [2.237, 3.163, 12.041], [9.775, 1.052, 7.188], [8.095, 10.194, 10.119], [0.439, 9.646, 9.834], [5.672, 0.248, 10.956], [4.837, 8.443, 8.019], [9.282, 6.433, 12.886], [6.283, 1.078, 8.635], [0.777, 1.049, 6.6], [4.334, 8.352, 13.818], [5.702, 6.305, 5.591], [1.51, 1.311, 13.754], [5.021, 6.674, 10.039], [7.134, 6.383, 6.463], [1.907, 1.601, 12.24], [3.78, 4.45, 5.336], [2.109, 9.531, 5.476], [1.842, 8.138, 6.317], [5.511, 2.351, 7.99], [5.66, 5.455, 15.745], [2.535, 3.349, 7.29], [4.111, 5.93, 5.987], [7.905, 3.803, 10.439], [6.579, 3.515, 7.767], [3.259, 0.722, 11.974], [0.698, 0.774, 9.795], [3.874, 5.089, 11.684], [9.522, 8.077, 12.822], [9.334, 9.158, 9.855], [4.159, 5.885, 7.611], [8.142, 3.76, 7.489], [2.794, 3.078, 8.859], [5.734, 2.048, 14.319], [2.384, 4.574, 11.291], [10.109, 5.111, 12.372], [8.94, 2.442, 6.888], [2.239, 0.499, 6.174], [9.228, 8.556, 6.831], [8.087, 7.658, 6.061], [5.133, 6.892, 8.454], [8.111, 5.044, 6.464], [3.501, 2.99, 6.025], [4.367, 2.756, 9.058], [4.866, 2.257, 6.515], [0.604, 1.208, 11.35], [2.849, 6.98, 5.668], [6.472, 4.561, 10.65], [3.508, 9.333, 8.349], [3.264, 0.193, 7.455], [6.653, 6.576, 8.006], [2.259, 8.384, 7.886], [9.336, 8.287, 11.223], [1.064, 5.475, 11.678], [5.759, 8.365, 14.601], [4.238, 10.112, 11.295], [0.204, 7.961, 6.374], [2.312, 4.351, 9.694], [7.567, 2.216, 10.62], [6.04, 6.27, 12.568], [4.41, 8.822, 12.259], [0.407, 8.432, 13.556], [8.663, 4.085, 9.0], [6.932, 0.805, 10.114], [3.483, 9.677, 9.916], [9.062, 4.25, 11.497], [5.388, 5.644, 11.258], [1.934, 1.722, 9.286], [10.5, 4.33, 13.717], [9.102, 10.183, 6.579], [2.8, 1.732, 5.243], [9.939, 0.973, 8.808], [10.557, 7.709, 22.813], [5.357, 10.124, 19.553], [1.804, 2.36, 19.365], [7.057, 2.462, 22.816], [3.533, 4.826, 17.398], [1.81, 3.755, 23.188], [3.557, 0.986, 21.426], [3.39, 9.485, 14.511], [10.555, 8.961, 21.23], [3.557, 2.46, 22.814], [5.308, 0.946, 17.845], [10.563, 8.635, 19.192], [10.446, 10.075, 17.865], [8.837, 6.247, 17.848], [8.807, 1.316, 23.24], [3.557, 6.237, 21.428], [7.058, 6.236, 21.428], [8.805, 9.005, 23.188], [8.807, 5.124, 21.715], [8.57, 5.769, 15.764], [10.558, 6.239, 21.424], [1.806, 1.314, 23.238], [1.8, 0.786, 18.01], [5.269, 2.323, 19.356], [1.84, 10.052, 19.602], [10.503, 3.419, 19.09], [3.557, 7.71, 22.815], [5.306, 1.314, 23.239], [1.841, 7.572, 19.358], [7.078, 7.437, 17.463], [10.556, 0.988, 21.427], [3.524, 7.357, 17.469], [8.786, 7.61, 19.355], [5.308, 6.564, 23.24], [5.348, 6.183, 17.775], [7.056, 8.96, 21.231], [10.556, 3.711, 21.233], [7.148, 4.956, 17.83], [7.042, 8.8, 19.069], [7.462, 3.974, 16.0], [7.058, 7.709, 22.815], [10.615, 7.381, 17.506], [10.58, 4.827, 17.581], [5.303, 3.755, 23.188], [8.803, 3.756, 23.19], [7.047, 10.239, 17.571], [7.057, 0.987, 21.428], [9.324, 3.309, 15.796], [8.809, 6.564, 23.24], [5.307, -0.126, 21.715], [8.697, 10.144, 19.558], [8.718, 2.271, 19.118], [3.557, 3.71, 21.23], [3.529, 3.483, 19.038], [7.021, 3.449, 19.169], [1.806, -0.125, 21.712], [3.645, 10.135, 17.673], [5.307, 5.125, 21.716], [5.306, 9.004, 23.188], [8.805, -0.125, 21.715], [7.056, 3.709, 21.232], [5.22, 4.884, 19.463], [3.61, 8.708, 19.1], [1.805, 9.005, 23.186], [10.575, 1.951, 17.571], [1.856, 4.866, 19.507], [3.557, 8.959, 21.231], [10.557, 2.46, 22.816], [1.834, 6.162, 17.888], [1.806, 5.125, 21.716], [1.806, 6.564, 23.24], [6.79, 2.518, 17.309], [7.118, 6.729, 14.258], [5.41, 1.027, 15.686], [10.775, 4.557, 15.526], [4.266, 2.796, 14.261], [3.466, 7.021, 14.173], [1.635, 3.388, 15.581], [6.797, 3.258, 14.33], [3.507, 2.096, 17.444], [8.898, 4.842, 19.559], [6.382, 0.852, 13.47], [1.575, 6.024, 15.713], [1.74, 8.199, 15.089], [8.95, 0.7, 17.89], [3.202, 1.039, 15.13], [3.556, 4.841, 15.146], [7.135, 10.066, 14.962], [8.281, 8.597, 13.761], [10.535, 1.582, 15.309], [1.538, 0.218, 16.077], [5.333, 7.595, 19.286], [8.814, 0.532, 15.969]]}, "run_times": ["melt and quench of 2 cells with the learned potential PET-MAD, 64 runs (165 atoms): 2,186 to 5,502 s each on 4 vCPUs (AMD EPYC, Intel Xeon).", "r²SCAN relaxation, 128 runs (165 atoms): 105 to 862 s each on 16 vCPUs (AMD EPYC, Intel Xeon).", "HSE06 single point, 4 runs (165 atoms): 472 to 562 s each on 16 vCPUs (AMD EPYC)."]}